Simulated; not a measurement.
{"formula": "Ca2BiSbO6", "space_group": "R3", "property": "refractive index and optical absorption", "method": {"name": "r²SCAN by independent particles, moved to HSE06's gap, without excitons, local fields, phonons or spin–orbit coupling", "program": "dft", "known_error": "In our tests on 54 crystals with direct gaps over 1.2 eV, it missed the refractive index measured below the gap by 3% on average, while Abbe numbers were about a quarter too high, and absorption near the edge was often only half the measured."}, "notes": ["If p, d or f levels of Bi and Sb form a band edge, spin–orbit coupling mixes them, which can shrink the spread between polarisations.", "The onsets share the error of HSE06's gap. In our tests on 56 compounds of Tl, Pb or Bi, HSE06 without spin–orbit coupling missed the measured gap by 0.5 eV on average, and was usually too wide.", "Coordinates of k are in the reciprocal axes of the conventional cell.", "The remaining notes are on the crystal's structure and ground state.", "With spin–orbit coupling a gap in r²SCAN is usually too narrow, so it needn't be nearer the real one than the gap without."], "caution": "Some of these results are doubtful; see the notes after them.", "values": {"refractive_index_at_long_wavelengths": 2.07, "electronic_permittivity": 4.28, "refractive_index_at_589_nm": 2.14, "refractive_index_at_589_nm_by_polarisation": {"across c": 2.15, "along c": 2.12}, "birefringence_at_long_wavelengths": 0.026, "birefringence_at_589_nm": 0.022, "abbe_number": 20, "onset_of_direct_absorption_at_1_per_μm_eV": 3.95, "onset_above_band_gap_eV": 0.31, "onset_of_direct_absorption_at_10_per_μm_eV": 4.16, "direct_absorption_at_589_nm_per_μm": 0, "efficiency_of_an_ideal_solar_cell_0.5_μm_thick_by_direct_absorption_percent": 0.0}, "structure": {"cell": {"a": 5.733, "c": 14.983}, "sites": [["Ca", "3a", 0, 0, 0], ["Ca", "3a", 0, 0, 0.4904], ["Bi", "3a", 0, 0, 0.2196], ["Sb", "3a", 0, 0, 0.7064], ["O", "9b", 0.0155, 0.3912, 0.4386], ["O", "9b", 0.0721, 0.6899, 0.2853]], "relaxed_in": "r²SCAN", "starting_structure": "a calculated one from the Alexandria database"}, "ground_state": {"method": "r²SCAN", "program": "dft", "energy_above_hull_meV_per_atom": 43, "magnetic_order": "none"}, "notes_on_the_results": {"notes": ["Every transition is moved up by 0.71 eV, which makes the least direct gap 3.94 eV, as in HSE06. The band gap in HSE06 is 3.64 eV, and without phonons nothing is absorbed between the two.", "The transition across r²SCAN's least direct gap, at the zone-boundary point k = (0, 0, 1.5), is allowed: its Kane energy 2|p|²/m is 1.38 eV, as a mean over polarisations (0.00 across c and 4.1 along c).", "Some polarisation reaches 1 per μm at 3.94 eV, and at 4.13 eV all of them do, a spread of 0.18 eV. By axis, it is first reached at 4.13 eV across c and 3.94 eV along c.", "Up to 11 eV, the mean ε₂, smoothed, has peaks of 4.2 at 4.4 eV, 5.7 at 5.9 eV, 4.7 at 7.2 eV and 4.3 at 9.1 eV.", "Spin–orbit coupling, which is left out, narrows the least direct gap by 0.27 eV, and may move the onsets by as much.", "The remaining notes are on the crystal's structure and ground state.", "Without spin–orbit coupling, a wide gap in r²SCAN of an oxide of Bi is typically within about 10% of the measured edge of absorption."]}, "run_times": {"this_property": ["HSE06 single point (10 atoms, 4×4×4 k-mesh): 15 s on 16 vCPUs (AMD EPYC).", "r²SCAN single point with independent-particle optics, 2 runs (10 atoms, 5×5×5 k-mesh): 10 s (1 k-point for the optics, 27 empty bands) and 11 min (41 empty bands) on 4 vCPUs (AMD EPYC).", "Together these used 47 vCPU-minutes."]}}